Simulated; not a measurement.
{"formula": "In2Te3", "space_group": "Cm", "property": "spin–orbit splittings at the band edges", "method": {"name": "r²SCAN with spin–orbit coupling", "program": "dft", "known_error": "In our tests on 11 semiconductors with no atom heavier than tellurium, r²SCAN's split-off energies were typically 5% under the measured ones (in Carrier and Wei, arXiv:cond-mat/0403409), while its gaps are usually too narrow, and its spin splittings have had only one test against measurement (Sakano et al., arXiv:1205.3005)."}, "notes": ["The bands, and so the gap, were made self-consistent with spin–orbit coupling, with no atom moved.", "Coordinates of k are in the reciprocal axes of the conventional cell.", "The remaining notes are on the crystal's structure and ground state.", "With spin–orbit coupling a gap in r²SCAN+rVV10 is usually too narrow, so it needn't be nearer the real one than the gap without."], "caution": "Some of these results are doubtful; see the notes after them.", "values": {"r²SCAN_gap_without_the_coupling_eV": 0.45, "r²SCAN_gap_with_the_coupling_eV": 0.32, "valence_top_at": "near k = (0, 0.1, 0)", "conduction_bottom_at": "near k = (1, 0.01, 0)", "valence_spin_splitting_meV": 120, "conduction_spin_splitting_meV": 24, "conduction_spin_splitting_coefficient_α_eV_Å": 0.58}, "measured": ["Measured on In2Te3 (α, F-43m): band gap 1.2 eV (0 K).", "Measured on In2Te3 (sphalerite, high-temperature, F-43m): band gap 1.0 eV (298 K, approximate)."], "structure": {"cell": {"a": 7.548, "b": 4.26, "c": 10.319, "beta": 87.28}, "sites": [["In", "2a", 0, 0, 0], ["In", "2a", 0.2747, 0, 0.5891], ["Te", "2a", -0.0414, 0, 0.4523], ["Te", "2a", 0.4959, 0, 0.8009], ["Te", "2a", 0.6729, 0, 0.1419]], "relaxed_in": "r²SCAN+rVV10", "starting_structure": "a calculated one from the Alexandria database"}, "ground_state": {"method": "r²SCAN+rVV10", "program": "dft", "energy_above_hull_meV_per_atom": 39, "magnetic_order": "none"}, "notes_on_the_results": {"notes": ["r²SCAN's gap with the coupling, 0.32 eV, is well under HSE06's with spin–orbit coupling, 0.55, which can make the spin splittings many times too large.", "Without the coupling, neither edge is a threefold level that lies clear of the other bands, so no split-off energy is given.", "Spins at the valence edge: the band's two branches lie 121 meV apart. The edge lies 0.143 Å⁻¹ from Γ, where time reversal makes them meet, and 160 meV higher than the band there. That is more than the splitting, so the edge has been moved by something else, and no linear coefficient describes it. Close to Γ the band's branches part by 2αk, with α of 2.39 eV Å along [0 1 0], 0.38 along [1 0 2], and next to nothing at right angles to both, which doesn't count as the edge's.", "Spins at the conduction edge: the band's two branches lie 24 meV apart. The edge lies 0.021 Å⁻¹ from the zone-boundary point k = (1, 0, 0), where time reversal makes them meet, and 5.1 meV lower than the band there. Near that point they part by 2αk, with a linear coefficient α of 0.58 eV Å along [0 1 0], 0.32 roughly along [1 0 −3], and next to nothing at right angles to both. The spins circle round the point at right angles to k, in Rashba's pattern. Their component along any one axis makes up at most 76% of their squared length, with each direction of k weighted by its splitting squared. Rashba's pattern makes up 92% of the spins' squared length, with the same weights.", "The remaining notes are on the crystal's structure and ground state.", "The crystal's relaxation moved far from the starting structure.", "The crystal lies 39 meV per atom above another structure of this formula, one from our own calculations in space group Cc.", "In r²SCAN+rVV10, a gap as narrow as this crystal's is often half the real one, or less."]}, "run_times": {"this_property": ["r²SCAN single point, 2 runs (5 atoms): 5 s (60 k-points) and 11 s (243 k-points) on 4 vCPUs (AMD EPYC).", "r²SCAN single point with band energies, 3 runs (5 atoms, 128 k-points): from 10 s (bands at 15 k-points) to 18 s (bands at 217 k-points) on 4 vCPUs (AMD EPYC), summing to 41 s.", "r²SCAN+SOC single point with band energies (5 atoms, 98 k-points, with a search for the band edges over many further k-points): 16 s on 16 vCPUs (AMD EPYC).", "Together these used 8.1 vCPU-minutes."]}}